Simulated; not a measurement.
{"material": "amorphous Ge₃₁Se₅₃Te₁₆", "family": "infrared chalcogenide glasses", "design": {"base": "Se", "second": "Te", "second_percent": 16, "third": "Ge", "third_percent": 31, "fourth": null, "fourth_percent": 0}, "nominal_atomic_percent": {"Ge": 31.0, "Se": 53.0, "Te": 16.0}, "method": "One cell of this glass, which learned potentials quenched from the melt and DFT then relaxed. One cell's values scatter about the glass's. The melts were cooled under a load, which was chosen to bring six trial glasses near their measured densities. So fast a quench leaves more disorder than a real glass has, and the composition may really crystallise or unmix. VASP then calculated the cells in r²SCAN+rVV10 at one k-point, without spin. A cell counts as relaxed if no force is over 0.15 eV/Å. A learned potential proposes how the ions follow a strain or a field, and directions in which it slides are pinned. That can leave one cell's modulus a fifth too high. The moduli are Voigt's averages, an upper bound. Neighbours are counted within 0.4 Å of the sum of their covalent radii but not across four-membered rings, and their means are over the atoms. The mean bond length averages each kind of bond's median. The formation energy is from the elements' crystals and molecules, whose runs had their own cutoff and k-meshes, with no correction. The electrons' responses are plain r²SCAN's. The spectrum is of independent electrons on a finer mesh, with the empty bands raised by HSE06's shift. Tauc's line is fitted where α is 100,000 to 400,000 per cm. The index is at 1550 nm, from that spectrum alone. The index leaves out the defects' absorption, below the Tauc gap or under 0.25 eV in r²SCAN. A nearly gapless cell's index can be a fifth from the others'.", "check_against_measurements": {"summary": "Against measurements on chalcogenide films and glasses, this method's mean error, and its root-mean-square error in a change, were: density 3% low and 4% (32 cases, and 1 with no value); Young's modulus 14% low and 20% (32 cases); index 7% high and 11% (18 cases); dielectric constant κ 4% high and 24% (8 cases, and 2 with no value); Tauc gap 22% low and 29% (27 cases). Over amorphous materials of all sorts, they were 1% high and 2% for 50 bond lengths, and 1% high and 13% for 53 coordination numbers. Between like materials the Tauc gap did no better than predicting no change. There were too few cases to judge dielectric constant κ. No formation energy or thermal conductivity was compared.", "properties": {"density": {"bar": "met", "least_change_taken_as_resolved": "10%"}, "Young's modulus": {"bar": "missed, with an error in a change of 20%, against a bar of 13% and 44% for predicting no change", "least_change_taken_as_resolved": "22%"}, "refractive index": {"bar": "missed, with an error in a change of 11%, against a bar of 3.5% and 22% for predicting no change", "least_change_taken_as_resolved": "13%"}, "mean bond length": {"bar": "missed, with an error in a change of 2.7% among films, against a bar of 2% and 22% for predicting no change", "least_change_taken_as_resolved": "4%"}, "mean coordination number": {"bar": "missed, with an error in a change of 13% (15% among films), against a bar of 10% and 69% for predicting no change", "least_change_taken_as_resolved": "17%"}}, "failed": {"Tauc gap, between like materials": "an error in a change of 29%, against a bar of 9% and 24% for predicting no change"}}, "atoms_in_the_cell": {"Ge": 31, "Se": 53, "Te": 16}, "density_g_per_cm3": 4.434, "youngs_modulus_gpa": 16.509, "mean_coordination": 2.62, "mean_bond_length_angstrom": 2.442, "formation_energy_ev_per_atom": -0.137, "static_dielectric_constant": 10.194, "refractive_index": 2.74, "tauc_gap_ev": 1.141, "bulk_modulus_gpa": 12.312, "shear_modulus_gpa": 6.466, "electronic_dielectric_constant": 7.155, "hse06_gap_between_levels_at_gamma_ev": 1.439, "failures": [], "structure_from_the_learned_potential": {"cubic_cell_side_angstrom": 14.637, "positions_angstrom": {"Ge": [[2.147, 1.881, 7.757], [3.784, 1.994, 13.69], [9.04, 8.577, 9.492], [3.276, 11.979, 3.954], [9.785, 3.187, 3.45], [7.196, 5.681, 4.99], [4.999, 0.461, 8.332], [12.607, 12.91, 11.626], [11.827, 14.142, 8.202], [3.852, 5.637, 4.856], [0.003, 10.14, 3.031], [6.584, 2.929, 11.52], [0.334, 1.162, 13.523], [11.624, 0.171, 14.094], [3.846, 11.518, 7.602], [10.071, 7.295, 13.937], [3.811, 11.144, 11.314], [11.949, 7.99, 1.881], [13.315, 2.795, 7.928], [1.909, 8.257, 12.739], [13.663, 9.973, 13.636], [1.891, 4.911, 0.119], [8.83, 0.675, 2.059], [5.05, 8.954, 5.019], [13.196, 2.883, 1.299], [10.042, 11.145, 7.611], [7.308, 10.516, 12.087], [9.195, 5.524, 10.901], [11.977, 10.548, 4.196], [10.774, 2.558, 10.08], [0.855, 5.115, 6.68]], "Se": [[1.214, 4.3, 12.543], [10.509, 13.944, 12.179], [8.568, 3.88, 12.464], [8.024, 9.988, 7.83], [2.359, 11.35, 9.448], [14.239, 7.739, 12.675], [11.226, 9.345, 14.627], [0.082, 1.2, 6.766], [7.442, 7.024, 10.387], [11.062, 6.553, 11.897], [3.063, 3.217, 11.595], [10.673, 8.646, 3.779], [13.143, 4.738, 6.59], [2.582, 14.635, 13.65], [11.895, 2.509, 13.927], [9.92, 4.655, 8.851], [7.212, 8.039, 4.571], [11.119, 1.741, 7.626], [5.467, 11.066, 3.995], [13.212, 3.107, 10.23], [13.647, 13.863, 9.668], [2.299, 10.597, 13.104], [3.533, 3.386, 0.932], [12.894, 11.581, 2.26], [2.191, 12.229, 6.043], [1.149, 7.427, 6.996], [14.317, 7.981, 2.099], [2.918, 0.468, 9.515], [6.098, 1.61, 13.473], [9.527, 9.91, 11.411], [5.591, 4.617, 3.592], [5.452, 9.424, 10.989], [7.34, 12.739, 11.384], [13.692, 13.532, 13.739], [9.505, 5.175, 4.695], [4.596, 9.269, 7.347], [12.523, 13.505, 5.983], [14.21, 5.038, 0.775], [14.0, 10.113, 5.324], [1.869, 4.326, 4.665], [9.797, 13.154, 8.873], [5.772, 12.9, 7.821], [12.166, 3.122, 3.461], [4.446, 6.029, 7.142], [12.919, 10.615, 11.383], [3.282, 7.768, 3.95], [10.905, 14.202, 1.624], [2.147, 10.698, 2.277], [8.661, 2.964, 1.378], [3.306, 14.062, 2.831], [8.954, 1.142, 4.415], [1.692, 4.034, 8.641], [11.997, 9.946, 8.018]], "Te": [[5.495, 0.342, 3.677], [4.259, 1.898, 6.259], [2.747, 7.48, 10.404], [6.73, 4.935, 7.383], [6.904, 13.755, 1.519], [0.156, 7.454, 9.4], [11.082, 7.439, 8.263], [7.207, 1.399, 9.49], [10.364, 12.395, 5.205], [7.197, 10.092, 0.025], [10.94, 5.739, 1.188], [4.967, 13.351, 12.109], [7.463, 7.421, 14.301], [0.27, 1.063, 1.596], [4.974, 4.954, 11.09], [3.097, 7.211, 0.161]]}}, "structure_relaxed_by_dft": {"cubic_cell_side_angstrom": 14.698, "positions_angstrom": {"Ge": [[2.316, 2.009, 7.983], [3.596, 1.823, 13.746], [8.956, 8.346, 9.344], [3.289, 12.09, 3.972], [9.807, 3.294, 3.347], [7.271, 5.836, 4.781], [5.152, 0.439, 8.417], [12.53, 12.979, 11.722], [11.965, 14.226, 8.322], [3.958, 5.699, 4.943], [0.015, 10.296, 2.907], [6.489, 2.836, 11.602], [0.389, 0.982, 13.601], [11.667, 0.248, 14.197], [3.894, 11.565, 7.599], [9.993, 7.393, 13.908], [3.78, 11.06, 11.285], [11.956, 8.172, 1.738], [13.501, 2.808, 8.008], [1.799, 8.196, 12.776], [13.603, 9.998, 13.587], [1.839, 4.855, 0.243], [8.836, 0.74, 2.07], [5.073, 9.035, 4.992], [13.349, 2.838, 1.428], [10.237, 11.212, 7.614], [7.274, 10.477, 11.968], [8.959, 5.354, 10.936], [12.044, 10.703, 4.09], [10.969, 2.66, 10.17], [0.955, 5.191, 6.801]], "Se": [[0.894, 4.282, 12.859], [10.472, 14.102, 12.32], [8.585, 3.595, 12.474], [8.287, 10.012, 7.591], [2.353, 11.355, 9.395], [14.159, 7.744, 12.657], [11.143, 9.475, 14.541], [0.291, 1.203, 7.001], [6.93, 6.446, 10.438], [10.81, 6.517, 11.863], [2.548, 2.926, 11.848], [10.691, 8.835, 3.662], [13.343, 4.703, 6.613], [2.568, 14.413, 13.957], [12.103, 2.589, 14.053], [10.075, 4.703, 8.956], [7.201, 8.183, 4.336], [11.299, 1.78, 7.722], [5.463, 11.161, 3.976], [13.433, 3.227, 10.285], [13.696, 14.056, 9.904], [2.252, 10.537, 13.085], [3.516, 3.3, 0.905], [12.947, 11.739, 2.152], [2.208, 12.276, 6.065], [1.106, 7.519, 7.089], [14.333, 8.193, 1.854], [3.173, 0.604, 9.743], [5.937, 1.447, 13.475], [9.431, 9.857, 11.263], [5.589, 4.682, 3.536], [5.402, 9.354, 10.929], [7.289, 12.753, 11.391], [13.637, 13.523, 13.846], [9.584, 5.364, 4.444], [4.713, 9.337, 7.326], [12.793, 13.556, 6.164], [14.575, 4.908, 1.601], [14.068, 10.192, 5.199], [2.008, 4.331, 4.827], [9.96, 13.184, 8.967], [5.837, 12.917, 7.909], [12.175, 3.109, 3.508], [4.71, 6.117, 7.181], [12.807, 10.699, 11.364], [3.251, 7.801, 4.06], [10.929, 14.343, 1.663], [2.206, 10.792, 2.259], [8.715, 2.996, 1.265], [3.366, 14.218, 2.928], [8.919, 1.333, 4.409], [1.86, 4.19, 8.785], [12.306, 10.159, 7.934]], "Te": [[5.573, 0.407, 3.753], [4.371, 1.947, 6.4], [2.64, 7.384, 10.491], [7.088, 5.184, 7.225], [6.984, 13.75, 1.683], [0.002, 7.531, 9.446], [11.414, 7.76, 8.301], [7.306, 1.379, 9.58], [10.609, 12.599, 5.254], [7.113, 10.174, 14.566], [11.161, 5.867, 0.964], [4.908, 13.258, 12.182], [7.423, 7.496, 14.369], [0.252, 0.9, 1.621], [4.934, 4.875, 11.282], [2.926, 7.232, 0.234]]}}, "run_times": ["melt and quench on a learned NEP in LAMMPS, and an anneal on PET-MAD-S 1.6, 6 runs (100 atoms): 915 to 983 s each on 4 vCPUs (AMD EPYC).", "r²SCAN+rVV10 relaxation in VASP, 6 runs (100 atoms): 454 to 2,380 s each on 16 vCPUs (AMD EPYC).", "r²SCAN response to a field in VASP, 4 runs (100 atoms): 1,493 to 2,316 s each on 16 vCPUs (AMD EPYC, Intel Xeon).", "r²SCAN+rVV10 force constants in VASP, 4 runs (100 atoms): 477 to 896 s each on 16 vCPUs (AMD EPYC, Intel Xeon).", "r²SCAN+rVV10 elastic constants in VASP, 6 runs (100 atoms): 663 to 1,082 s each on 16 vCPUs (AMD EPYC, Intel Xeon).", "HSE06 levels in VASP, 4 runs (100 atoms): 159 to 297 s each on 16 vCPUs (AMD EPYC, Intel Xeon).", "r²SCAN optical spectrum in VASP, 4 runs (100 atoms): 488 to 736 s each on 16 vCPUs (AMD EPYC, Intel Xeon)."]}